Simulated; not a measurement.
{"formula": "Y(OH)Se", "space_group": "P2_1/m", "property": "elastic stiffness", "method": {"name": "r²SCAN, from the stresses under strains of about 1% with the atoms relaxed, at 0 K", "program": "dft", "known_error": "In our tests of r²SCAN on semiconductors and insulators without moments, the bulk modulus was typically 6% from the measured one (167 crystals), and the shear modulus 4%, mostly too high (57)."}, "notes": ["The constants are the independent ones, in Voigt's notation, with x along a and y in the plane of a and b.", "The first three moduli are a polycrystal's, as Hill's means of Reuss's and Voigt's bounds, and they give the sound speeds and the Debye temperature. The hydrostatic bulk modulus is a single crystal's, in the limit of zero pressure. The minimum conductivity is Cahill's estimate of what vibrations alone would carry in the same solid fully disordered, at high temperature, and isn't the crystal's.", "An elastically stable crystal can still have unstable vibrations.", "The remaining notes are on the crystal's structure and ground state.", "The gap in r²SCAN is typically 20 to 30% too narrow, by our tests."], "values": {"bulk_modulus_GPa": 66.5, "shear_modulus_GPa": 29.5, "young_modulus_GPa": 77.1, "poisson_ratio": 0.31, "elastically_stable": true, "elastic_constants_GPa": {"C11": 150, "C12": 39.1, "C13": 46.7, "C22": 116, "C23": 35.1, "C33": 101, "C44": 28.1, "C55": 31.0, "C66": 24.0, "C15": 2.8, "C25": 5.5, "C35": -1.4, "C46": 14.0}, "density_g_per_cm3": 4.58, "hydrostatic_bulk_modulus_GPa": 65.4, "bulk_modulus_bounds_GPa": [65.4, 67.7], "shear_modulus_bounds_GPa": [25.9, 33.0], "universal_anisotropy_index": 1.4, "bulk_over_shear_modulus": 2.26, "young_moduli_along_x_y_z_GPa": [123, 99.1, 81.1], "linear_compressibilities_along_x_y_z_per_TPa": [3.22, 5.62, 6.45], "longitudinal_sound_speed_km_per_s": 4.81, "transverse_sound_speed_km_per_s": 2.54, "mean_sound_speed_km_per_s": 2.84, "debye_temperature_K": 330, "minimum_lattice_thermal_conductivity_W_per_m_K": 0.84}, "structure": {"cell": {"a": 5.707, "b": 4.007, "c": 6.441, "beta": 114.33}, "sites": [["Y", "2e", 0.147, 0.25, 0.2792], ["O", "2e", 0.8315, 0.25, 0.9049], ["H", "2e", 0.6568, 0.25, 0.895], ["Se", "2e", 0.6861, 0.25, 0.3532]], "relaxed_in": "r²SCAN", "starting_structure": "a calculated one, made by putting other elements into a structure from the Materials Project or the Crystallography Open Database and relaxing it with the learned potential PET-OMat"}, "ground_state": {"method": "r²SCAN", "program": "dft", "energy_above_hull_meV_per_atom": 0, "magnetic_order": "none"}, "run_times": {"this_property": ["r²SCAN relaxation in a fixed cell for the elastic constants, 9 runs (8 atoms, 144 k-points): from 9 s (4 steps) to 34 s (6 steps) on 16 vCPUs (Intel Xeon), summing to 2.2 min."]}}